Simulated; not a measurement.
{"formula": "Mg2FeTa2O8", "space_group": "C2/c", "property": "relaxed structure and formation energy", "method": {"name": "r²SCAN+U (U = 2.5 eV on Fe)", "program": "dft", "known_error": "On oxides and halides with a U in our tests, it missed measured formation enthalpies by 0.03 eV per atom and volumes by 1% on average. Its competing phases and elements may have used any of our builds. Put on one zero, their energies agreed within 0.13 meV per atom in nine of ten, but about one magnetic run in fifty ended in another state."}, "notes": ["A learned potential took the relaxation's first steps, and DFT finished it. No distortion of lower symmetry was looked for, except any that an order of spins or orbitals brings, so the crystal may be unstable against one.", "The values with spin–orbit coupling rest on a further run, with no atom moved and the spins started along c. All the others leave it out.", "The hull is built from a list of measured and predicted phases of these elements, in the same method. Most of those were relaxed by a learned potential and then loosely by DFT, which in a few left the potential's cell as it was.", "The energies of the metals with a U, and of O₂, F₂ and Cl₂, each have a shift that is fitted to measured formation enthalpies.", "A label such as O1 counts that element's sites, in the structure's order.", "The formation energy is relative to hcp Mg, Fe's fitted energy, bcc Ta and O₂'s fitted energy.", "Our list of phases has no other structure of this formula, so none was compared.", "The relaxed crystal is itself among the listed phases, one from the Materials Project.", "In our tests on oxides, the gap in r²SCAN with a U missed measured ones by 0.5 eV on average, and was about as often too wide as too narrow.", "r²SCAN+U can choose the wrong magnetic order, or give one to a crystal that really has none."], "caution": "Some of these results are doubtful; see the notes after them.", "values": {"formation_energy_eV_per_atom": -2.93, "energy_above_hull_meV_per_atom": 12, "band_gap_eV": 2.64, "gap_is_direct": false, "least_direct_gap_eV": 2.71, "density_g_per_cm3": 6.74, "volume_Å3_per_atom": 11.26, "magnetic_order": "ferromagnetic", "kind_of_order_is_decided_in_this_method": false, "net_moment_μB_per_formula_unit": 4.0, "formation_energy_with_spin_orbit_eV_per_atom": -2.928, "band_gap_with_spin_orbit_eV": 2.62, "dimensions_of_bonding": 3, "is_polar": false, "nearest_neighbours_Å": {"Ta–O": 1.83, "Mg–O": 1.98, "Fe–O": 2.04}, "neighbours": {"Mg": "6 O at 1.98 to 2.41 Å [MgO₆ octahedron, uneven bonds, angles 75 to 110°]", "Fe": "6 O (2 at 2.04 and 4 at 2.20 Å) [FeO₆ octahedron, angles 82 to 98°]", "Ta": "6 O (5 at 1.83 to 2.04 and 1 at 2.36 Å) [TaO₆ octahedron, uneven bonds, angles 74 to 104°]", "O1": "1 Ta at 1.83 Å and 2 Fe at 2.04 and 2.20 Å", "O2": "2 Ta at 1.95 and 2.02 Å and 1 Fe at 2.20 Å", "O3": "3 Mg (1 at 2.02, 1 at 2.23 and 1 at 2.41 Å) and 2 Ta at 2.04 and 2.36 Å", "O4": "1 Ta at 1.95 Å and 3 Mg (1 at 1.98, 1 at 2.00 and 1 at 2.10 Å)"}, "shortest_distances_of_other_pairs_Å": {"Mg–Ta": 2.96, "Mg–Mg": 2.97, "Fe–Fe": 3.14, "Ta–Ta": 3.24, "Fe–Ta": 3.52}, "lowest_mixture_of_other_formulas": [{"formula": "Mg4Ta2O9", "space_group": "P-3c1", "share_of_atoms": 0.577, "formation_energy_eV_per_atom": -3.187, "structure_is_from": "the Materials Project"}, {"formula": "FeTa2O6", "space_group": "P4_2/mnm", "share_of_atoms": 0.346, "formation_energy_eV_per_atom": -2.867, "structure_is_from": "the Materials Project"}, {"formula": "Fe3O4", "space_group": "Imma", "share_of_atoms": 0.067, "formation_energy_eV_per_atom": -1.65, "structure_is_from": "the Materials Project"}, {"formula": "Fe", "share_of_atoms": 0.01}], "energy_above_that_mixture_meV_per_atom": 12}, "structure": {"cell": {"a": 19.076, "b": 5.981, "c": 5.134, "beta": 89.41}, "sites": [["Mg", "8f", 0.2284, 0.1411, 0.2539], ["Fe", "4e", 0, 0.1509, 0.25], ["Ta", "8f", 0.1169, 0.3348, 0.7603], ["O", "8f", 0.0599, 0.1277, 0.9188], ["O", "8f", 0.0726, 0.3923, 0.427], ["O", "8f", 0.1874, 0.3967, 0.0471], ["O", "8f", 0.1914, 0.146, 0.6198]], "relaxed_in": "r²SCAN+U (U = 2.5 eV on Fe)", "before_relaxation": {"source": "a calculated one from the Materials Project", "space_group": "C2/c", "cell": {"a": 19.236, "b": 6.025, "c": 5.212, "beta": 90.38}, "sites": [["Mg", "8f", 0.2275, 0.1427, 0.2542], ["Fe", "4e", 0, 0.1482, 0.25], ["Ta", "8f", 0.1169, 0.3352, 0.7539], ["O", "8f", 0.0601, 0.1265, 0.9038], ["O", "8f", 0.072, 0.3907, 0.4177], ["O", "8f", 0.1868, 0.3961, 0.0434], ["O", "8f", 0.1916, 0.1465, 0.618]]}}, "notes_on_the_results": {"notes": ["Another state ties with parallel spins, which are shown by convention.", "The lowest orders that were compared lie within 1 meV per magnetic atom of each other, so in this method the crystal would order only below about 10 K, if at all, unless other pairs of spins couple more strongly.", "Through its 6 O, Mg shares a face with 1 Ta, edges with 6 Mg, and corners with 6 Ta. Through its 6 O, Fe shares edges with 2 Fe, and corners with 8 Ta. Through its 6 O, Ta shares a face with 1 Mg, edges with 2 Ta, and corners with 6 Mg and 4 Fe.", "The lowest calculated mixture of competing phases rests on the fitted energy of Fe, with which that metal's compounds are usually off by 0.1 eV for each of its atoms, and seldom by over 0.3. Alloys and other metal-rich compounds of Fe are left out in r²SCAN+U, and one of them might lower the mixture.", "The magnetic order is undecided, since the lowest states are too close to rank with confidence.", "The gap depends on the order: in r²SCAN+U and on the same k-points, another state, with opposed spins and no net moment, has a gap that is 0.09 eV wider.", "Occupations of the d shells' natural orbitals, out of 1 for each spin, with U = 2.5 eV on Fe: Fe, majority 1.00 × 3, 0.99, 0.98 and minority 0.98, 0.12, 0.07, 0.03 × 2.", "The electrons with a U may settle in several states, and this is the lowest that a search found in this cell.", "The band gap is indirect, from the zone-boundary point k = (0.5, 0.5, 0) to a point near k = (0.34, 0.03, 0.44). Both edges of the gap belong to the minority spin. The least direct gap within one spin lies at a point near k = (0.25, 0.08, 0.42). Here k is in the reciprocal axes of the conventional cell."]}, "run_times": {"relaxation_and_ground_state": ["The learned potential PET-OMat, first guess at the structure, which DFT may not use (26 atoms): 9 s on 4 vCPUs (Intel Xeon).", "r²SCAN+U single point, 14 runs (spin-polarised): from 8 s (26 atoms, 36 k-points) to 60 s (52 atoms, 80 k-points) on 16 vCPUs (AMD EPYC), summing to 5.2 min.", "r²SCAN+U single point, 6 runs (26 atoms): from 9 s (25 k-points, spin-polarised, light settings) to 88 s (160 k-points, spin-polarised) on 4 vCPUs, summing to 2.8 min.", "r²SCAN+U search for the lowest filling of the orbitals, 2 runs (26 atoms, 9 k-points, spin-polarised, light settings): 13 s to 5.8 min each on 4 vCPUs.", "r²SCAN+U relaxation (26 atoms, 36 k-points, spin-polarised, 6 steps): 52 s on 4 vCPUs (Intel Xeon 6975P-C).", "r²SCAN+U single point with band energies, 2 runs (26 atoms, 160 k-points, spin-polarised): 32 s (bands at 76 k-points) and 36 s (bands at 30 k-points) on 16 vCPUs (AMD EPYC).", "r²SCAN+U single point with band energies (26 atoms, 160 k-points, bands at 37 k-points, spin-polarised): 4 s on one H100 GPU.", "r²SCAN+U single point with band energies (26 atoms, 25 k-points, bands at 20 k-points, spin-polarised): 46 s on 4 vCPUs (Intel Xeon Platinum 8259CL).", "r²SCAN+U+SOC single point with band energies (26 atoms, 25 k-points, bands at 20 k-points): 2.6 min on 16 vCPUs (AMD EPYC).", "Together these used 3.1 vCPU-hours and 4 s of an H100."]}}